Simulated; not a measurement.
{"formula": "ZrTiI6", "space_group": "C2/m", "property": "magnetocrystalline anisotropy and orbital moments", "method": {"name": "r²SCAN with spin–orbit coupling, in the projected form, by second variation", "program": "dft", "known_error": "Our tests hardly cover such a crystal, and so don't give its error. r²SCAN has no unique form for spins that can tilt. On 60 random magnets with small cells, in the DFT code but with older PAW data and coarser k-meshes, the spin–orbit part in its multicollinear form, which we trust less, differed from the projected form's by a median of 21%, and had the other sign for 6. In the projected form, second variation came within 10% of self-consistent runs for 56 of the 58 of those that had both."}, "notes": ["In the calculated order, spins are opposed in all of the Ti–Ti pairs at 6.77 Å and in none at 7.22 Å. The real crystal's pattern can be another.", "Spin–orbit coupling is added to the collinear state by second variation. In r²SCAN the spin moments within atomic spheres are Ti ±1.37 μB. This calculation leaves out the U, so its moments and gap differ from the ground state's. Without spin–orbit coupling, and on a rough k-mesh, the gap is about 0.5 eV.", "An element's sites are numbered as they come in the structure.", "The remaining notes are on the crystal's structure and ground state.", "In our tests on five chlorides and bromides, the gap in r²SCAN with a U was up to 1.5 eV too narrow.", "r²SCAN+U+rVV10 can choose the wrong magnetic order, or give one to a crystal that really has none.", "With a U, an order of the d orbitals can distort a crystal far more than it really does."], "caution": "Some of these results are doubtful; see the notes after them.", "values": {"anisotropy_constant_MJ_per_m3": 0.037, "anisotropy_energy_meV_per_magnetic_atom": 0.07, "easy_axis": "[104]", "hard_axis": "[1 0 −0.28]", "direction_is_clear_of_the_known_error": null, "orbital_moments_μB": {"spins along [104]": {"Ti": -0.01, "I2": 0.0}, "spins along b": {"Ti": 0.002, "I2": 0.004}}}, "structure": {"cell": {"a": 7.219, "b": 12.503, "c": 6.771, "beta": 90.21}, "sites": [["Zr", "2a", 0, 0, 0], ["Ti", "2c", 0, 0, 0.5], ["I", "4i", 0.323, 0, 0.2469], ["I", "8j", 0.1597, 0.1617, 0.751]], "relaxed_in": "r²SCAN+U+rVV10 (U = 1.4 eV on Ti)", "starting_structure": "a calculated one from the Open Quantum Materials Database"}, "ground_state": {"method": "r²SCAN+U+rVV10", "program": "dft", "energy_above_hull_meV_per_atom": 0, "magnetic_order": "antiferromagnetic"}, "notes_on_the_results": {"notes": ["These values may be far off, even in sign, since it is an insulator whose Ti has 1 of one spin's d orbitals, and none of the other's, over 80% full.", "The easiest direction comes out as [104]. Spins along b cost 0.070 meV per magnetic atom more, and along [1 0 −0.28], the hardest, 0.236. The barrier between the first two is K = 0.0369 MJ/m³, to within about 0.0009 from the k-points and their smearing. In our tests on insulators semilocal functionals have missed by as much as this K, so which direction is easiest is in some doubt.", "In meV per magnetic atom, the energy along b less that along [104] is made of +0.073 from spin–orbit coupling in second variation and −0.002 from the dipolar fields between the atoms (without a sample's shape). Half the change in each element's spin–orbit energy is Zr −0.016, Ti +0.031, I +0.053. That splits what two elements cause together equally between them, and would add up to the first part if second order were exact.", "Orbital moments are means over a site's atoms, projected on orthogonalised (Löwdin) atomic orbitals, in second variation, and positive where parallel to the atom's spin.", "The dipolar part is summed over the spin density of the run without spin–orbit coupling. It leaves out each atom's field on itself, taking an atom to be all the points that lie nearest to it.", "In its projected form, r²SCAN sees the spin density only along the direction that is being tested, so a tilt of the spins away from that direction has no exchange field.", "The finest k-mesh has 240 points, with a smearing of 0.05 eV. The directions are compared by their free energies at that smearing. The PAW data and the cutoff, of 429 eV, are the defaults of the DFT code.", "The anisotropy is for 0 K, and includes the dipolar energy. We haven't tested the orbital moments against measurements. The anisotropy belongs to the distorted crystal, and can be quite different in space group P-31m, with which the relaxation began.", "The remaining notes are on the crystal's structure and ground state.", "The crystal's structure is within 0.1 Å of space group P-31m.", "The crystal's relaxation began in space group P-31m with 8 atoms in the primitive cell, and didn't keep that symmetry."]}, "run_times": {"this_property": ["r²SCAN single point, 2 runs (16 atoms, spin-polarised): 57 s (30 k-points) and 59 s (24 k-points) on 8 vCPUs (Intel Xeon).", "NumPy and SciPy, dipolar sum over the spin density: 15 s on 8 vCPUs (Intel Xeon).", "r²SCAN single point with force-theorem magnetic anisotropy, continued from the converged state, 2 runs (16 atoms, 30 k-points, spin-polarised): 2.1 min and 5.7 min (240-point k-mesh for the non-self-consistent bands) on 8 vCPUs (Intel Xeon).", "Together these used 80 vCPU-minutes."]}}